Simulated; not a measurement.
{"formula": "Ba2SrMoO6", "space_group": "C2/m", "property": "orbital make-up of the electronic states", "method": {"name": "r²SCAN, with Löwdin's projections of the states", "program": "our DFT code", "known_error": "In our tests on 61 crystals, our DFT code and VASP agreed within 0.05 eV on a centre and 1 point on a share nine times in ten, but another choice of orbitals often changes a share by 10 to 60% of itself, and typically moves a centre by 0.1 eV, or by 0.3 for an early metal's d and 0.7 for a metal's p."}, "notes": ["Our DFT code projects the states on free atoms' orbitals, made orthogonal by Löwdin's method, and our own script averages over energy, so counts and shares are approximate.", "A shell's centre is the mean energy of the middle 80% of its filled states, over all its element's atoms, and its marks are the means around their 10% and 90% points. Its count includes its share of the bonds, so a formally empty shell has one too.", "What a shell has below the lowest energy that is counted, as in the 2s bands of N, O and F, is left out, so its count can be short.", "Energies are from the valence-band top, and states are counted down to −12 eV, or −17 for Ba 5p. A shell may have gaps between its marks, so its centre is a mean and needn't be a level. Weight in a distant band can pull a mark far out, and the centre too.", "The shares of the highest filled and the lowest empty state are means over any states that are degenerate with them. Those within 0.3 eV can differ, since a flatter band nearby can outweigh that state.", "The rest of the states lies in shells that aren't named, such as most elements' outer s, or in no orbital, as between the atoms. Most metals' empty p shells aren't projected on, so their neighbours' counts and shares take in part of that weight.", "The empty d shells of Ba and Sr are projected on for the shares, and not for the counts.", "The d shells of Ba and Sr are wide enough to take in part of the neighbours' states, so their weight in the filled states can be too high.", "These states are calculated without spin–orbit coupling, which would split Ba 5p.", "The remaining notes are on the crystal's structure and ground state.", "The gap in r²SCAN is typically 20 to 30% too narrow, by our tests."], "structure": {"cell": {"a": 10.422, "b": 6.023, "c": 6.133, "beta": 124.99}, "sites": [["Ba", "4i", 0.2476, 0, 0.7404], ["Sr", "2a", 0, 0, 0], ["Mo", "2d", 0, 0.5, 0.5], ["O", "4i", 0.2818, 0, 0.209], ["O", "8j", 0.0407, 0.2747, 0.3238]], "relaxed_in": "r²SCAN", "starting_structure": "a calculated one from the Alexandria database"}, "values": {"filled_shells": {"Ba 5p": {"electrons_per_atom": 5.9, "centre_eV": -10.78, "lower_mark_eV": -11.0, "upper_mark_eV": -10.2}, "Mo 4d": {"electrons_per_atom": 3.3, "centre_eV": -3.78, "lower_mark_eV": -4.2, "upper_mark_eV": -3.5}, "O 2p": {"electrons_per_atom": 5.1, "centre_eV": -1.66, "lower_mark_eV": -3.9, "upper_mark_eV": -0.3}}, "shares_within_0.3_eV_of_the_valence_band_top_percent": {"O 2p": 95, "Ba 5d": 2, "the rest": 2}, "shares_within_0.3_eV_of_the_conduction_band_bottom_percent": {"Mo 4d": 61, "O 2p": 18, "Ba 5d": 9, "Sr 4d": 9, "the rest": 4}, "shares_of_the_highest_filled_state_percent": {"O 2p": 95, "Ba 5d": 2, "the rest": 3}, "shares_of_the_lowest_empty_state_percent": {"Mo 4d": 62, "O 2p": 12, "Sr 4d": 12, "Ba 5d": 10, "the rest": 4}}, "ground_state": {"method": "r²SCAN", "program": "our DFT code", "energy_above_hull_meV_per_atom": 0, "magnetic_order": "none"}, "notes_on_the_results": {"notes": ["The highest energy at which Ba 5p holds most of the states is −10.59 eV, and the next band begins 6.20 eV above that."]}, "run_times": {"this_property": ["Our DFT code, r²SCAN single point with density of states, 2 runs (10 atoms, 6×6×6 k-mesh, 13×13×13 k-mesh for the density of states): 21 to 30 s each on 16 vCPUs (AMD EPYC).", "Of these, the runs added for the analysis of the shells (methods run: r²SCAN) used 5.6 vCPU-minutes.", "Of these, the runs added for the analysis of the band edges (methods run: r²SCAN) used 8.0 vCPU-minutes.", "A calculation may also rest on runs that weren't added for it."]}}